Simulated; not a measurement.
{"formula": "CaAl2SiO6", "space_group": "C2/c", "property": "effective masses", "method": {"name": "r²SCAN without spin–orbit coupling or phonons, as the bare bands' conductivity masses, averaged over each edge's carriers at 300 K", "program": "The DFT code and BoltzTraP2 26.3.1", "known_error": "We have no test on bands as narrow as its holes', whose masses depend strongly on the functional, and whose real carriers often hop as small polarons, while in our tests the electrons' masses of 12 semiconductors were 8% off HSE06's."}, "notes": ["A carrier's mass is the harmonic mean over directions.", "The distance to the next band is the least at one k-point, among the states within 0.1 eV of the edge.", "Coordinates of k are in the reciprocal axes of the conventional cell.", "The remaining notes are on the crystal's structure and ground state.", "The gap in r²SCAN is typically 20 to 30% too narrow, by our tests."], "caution": "The crystal's structure or ground state is in some doubt; see the notes after the results.", "structure": {"cell": {"a": 10.605, "b": 10.249, "c": 5.801, "beta": 120.87}, "sites": [["Ca", "4e", 0, 0.2139, 0.25], ["Al", "8f", 0.2342, 0.0698, 0.7743], ["Si", "4e", 0, 0.7119, 0.25], ["O", "8f", 0.0859, 0.3675, 0.0312], ["O", "8f", 0.1131, 0.2003, 0.7092], ["O", "8f", 0.1963, 0.0509, 0.4423]], "relaxed_in": "r²SCAN", "starting_structure": "a calculated one from the Alexandria database"}, "values": {"electron_mass_mₑ": 0.49, "electron_masses_by_direction_mₑ": {"at 16° from the normal to the ab plane": 0.5, "across that direction": 0.48}, "electron_density_of_states_mass_mₑ": 0.48, "effective_density_of_conduction_states_at_300_K_per_cm3": 8.4e+18, "conduction_bottom_at": "Γ", "distance_to_the_next_conduction_band_eV": 2.22, "hole_mass_mₑ": 3.5, "hole_masses_by_direction_mₑ": {"at 16° from a": 2.1, "along b": 4.5, "at 16° from the normal to the ab plane": 6.3}, "hole_density_of_states_mass_mₑ": 3.7, "effective_density_of_valence_states_at_300_K_per_cm3": 1.8e+20, "valence_top_at": "zone-boundary point k = (0, 1, 0)", "distance_to_the_next_valence_band_eV": 0.09}, "ground_state": {"method": "r²SCAN", "program": "dft", "energy_above_hull_meV_per_atom": 74, "magnetic_order": "none"}, "notes_on_the_results": {"notes": ["The remaining notes are on the crystal's structure and ground state.", "Another structure of this formula, one from the Materials Project in space group C2, lies 54 meV per atom below the crystal."]}, "run_times": {"this_property": ["r²SCAN single point with band energies, 5 runs (20 atoms, 36 k-points): from 8 s (bands at 143 k-points) to 34 s (bands at 320 k-points) on 16 vCPUs (Intel Xeon), summing to 88 s.", "BoltzTraP2, band interpolation and Boltzmann transport (20 atoms, 5 bands, 438 irreducible k-points): 4 s on 4 vCPUs (AMD EPYC).", "Together these used 24 vCPU-minutes."]}}